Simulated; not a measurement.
{"series": "Ions by the loss of NH2 from MF(NH2)3, in the gas", "what_changes": "the central atom, M", "about": "These values are gathered from the members' own records, and the series may have further members that aren't given here. A pair of members is compared in the methods that have both. The methods disagree on it if two put it in opposite orders, each by more than any stated margin, and it's otherwise too close to tell if one is within that margin. Signs are counted likewise. A percentage is null where the mean size is within the margin. Agreement between methods doesn't show that they're right.", "quantities": [{"quantity": "the threshold at 0 K of dissociative attachment, with the electron on what is lost, in eV", "methods_and_checks": ["A threshold is the least energy that an electron has to bring for the parts at rest, with no barrier or resonance calculated, and a negative one means that the step gives out energy. Single points in PySCF, in a triple-zeta basis with diffuse functions (quadruple zeta for CCSD(T)), on ωB97X-D3(BJ) structures, with a shared spin–orbit shift and, unless the value is vertical, zero-point energy. A member may never have been made. Each ion has the lowest form that any start reached. Other isomers weren't searched for, and may lie lower. Thresholds of attachment aren't checked against measurements."], "members": [{"member": "e⁻ + SiF(NH2)3 → SiF(NH2)2 + NH2⁻", "ωB97M-V": 4.3, "PBE0-D3(BJ)": 4.15, "r²SCAN-D4": 4.05, "B2GP-PLYP-D3(BJ)": 4.19, "CCSD(T)": 4.2}, {"member": "e⁻ + GeF(NH2)3 → GeF(NH2)2 + NH2⁻", "ωB97M-V": 3.12, "PBE0-D3(BJ)": 3.12, "r²SCAN-D4": 2.97, "B2GP-PLYP-D3(BJ)": 3.15, "CCSD(T)": 3.17}, {"member": "e⁻ + SnF(NH2)3 → SnF(NH2)2 + NH2⁻", "ωB97M-V": 2.45, "PBE0-D3(BJ)": 2.41, "r²SCAN-D4": 2.24, "B2GP-PLYP-D3(BJ)": 2.42, "CCSD(T)": 2.47}], "agreement": {"margin": 0.05, "all methods": {"on_each_member's_sign": {"agree": 3, "disagree": 0}, "on_each_pair's_order": {"agree": 3, "disagree": 0}}, "PBE0-D3(BJ) against ωB97M-V": {"on_each_member's_sign": {"agree": 3, "disagree": 0}, "on_each_pair's_order": {"agree": 3, "disagree": 0}, "mean_difference": -0.0633, "mean_absolute_difference_as_percent_of_the_mean_size": 1.9, "mean_absolute_difference_in_changes_between_members_as_percent_of_their_mean_size": 8.1}, "r²SCAN-D4 against ωB97M-V": {"on_each_member's_sign": {"agree": 3, "disagree": 0}, "on_each_pair's_order": {"agree": 3, "disagree": 0}, "mean_difference": -0.203, "mean_absolute_difference_as_percent_of_the_mean_size": 6.2, "mean_absolute_difference_in_changes_between_members_as_percent_of_their_mean_size": 5.4}, "B2GP-PLYP-D3(BJ) against ωB97M-V": {"on_each_member's_sign": {"agree": 3, "disagree": 0}, "on_each_pair's_order": {"agree": 3, "disagree": 0}, "mean_difference": -0.0367, "mean_absolute_difference_as_percent_of_the_mean_size": 1.7, "mean_absolute_difference_in_changes_between_members_as_percent_of_their_mean_size": 7.6}, "CCSD(T) against ωB97M-V": {"on_each_member's_sign": {"agree": 3, "disagree": 0}, "on_each_pair's_order": {"agree": 3, "disagree": 0}, "mean_difference": -0.01, "mean_absolute_difference_as_percent_of_the_mean_size": 1.7, "mean_absolute_difference_in_changes_between_members_as_percent_of_their_mean_size": 8.1}}}, {"quantity": "the threshold at 0 K of dissociative ionisation, in eV", "methods_and_checks": ["A threshold is the least energy that an electron has to bring for the parts at rest, with no barrier or resonance calculated, and a negative one means that the step gives out energy. Single points in PySCF, in a triple-zeta basis with diffuse functions (quadruple zeta for CCSD(T)), on ωB97X-D3(BJ) structures, with a shared spin–orbit shift and, unless the value is vertical, zero-point energy. A member may never have been made. Each ion has the lowest form that any start reached. Other isomers weren't searched for, and may lie lower. The check that follows covers only the members that are marked as within it. On 16 measured thresholds of dissociative ionisation (of halomethanes, three hydrides and three carbonyls), ωB97M-V is off by a mean of 0.25 eV (2.1%), which passes the limit of 3% that was set beforehand, as do its trends."], "members": [{"member": "e⁻ + SiF(NH2)3 → SiF(NH2)2⁺ + NH2 + 2 e⁻", "ωB97M-V": 11.18, "PBE0-D3(BJ)": 11.11, "r²SCAN-D4": 11.03, "B2GP-PLYP-D3(BJ)": 11.13, "CCSD(T)": 11.24}, {"member": "e⁻ + GeF(NH2)3 → GeF(NH2)2⁺ + NH2 + 2 e⁻", "ωB97M-V": 10.87, "PBE0-D3(BJ)": 10.78, "r²SCAN-D4": 10.72, "B2GP-PLYP-D3(BJ)": 10.85, "CCSD(T)": 10.94}, {"member": "e⁻ + SnF(NH2)3 → SnF(NH2)2⁺ + NH2 + 2 e⁻", "ωB97M-V": 10.68, "PBE0-D3(BJ)": 10.55, "r²SCAN-D4": 10.51, "B2GP-PLYP-D3(BJ)": 10.64, "CCSD(T)": 10.74}], "agreement": {"margin": 0.05, "all methods": {"on_each_member's_sign": {"agree": 3, "disagree": 0}, "on_each_pair's_order": {"agree": 3, "disagree": 0}}, "PBE0-D3(BJ) against ωB97M-V": {"on_each_member's_sign": {"agree": 3, "disagree": 0}, "on_each_pair's_order": {"agree": 3, "disagree": 0}, "mean_difference": -0.0967, "mean_absolute_difference_as_percent_of_the_mean_size": 0.9, "mean_absolute_difference_in_changes_between_members_as_percent_of_their_mean_size": 12.0}, "r²SCAN-D4 against ωB97M-V": {"on_each_member's_sign": {"agree": 3, "disagree": 0}, "on_each_pair's_order": {"agree": 3, "disagree": 0}, "mean_difference": -0.157, "mean_absolute_difference_as_percent_of_the_mean_size": 1.4, "mean_absolute_difference_in_changes_between_members_as_percent_of_their_mean_size": 4.0}, "B2GP-PLYP-D3(BJ) against ωB97M-V": {"on_each_member's_sign": {"agree": 3, "disagree": 0}, "on_each_pair's_order": {"agree": 3, "disagree": 0}, "mean_difference": -0.0367, "mean_absolute_difference_as_percent_of_the_mean_size": 0.3, "mean_absolute_difference_in_changes_between_members_as_percent_of_their_mean_size": 6.0}, "CCSD(T) against ωB97M-V": {"on_each_member's_sign": {"agree": 3, "disagree": 0}, "on_each_pair's_order": {"agree": 3, "disagree": 0}, "mean_difference": 0.0633, "mean_absolute_difference_as_percent_of_the_mean_size": 0.6, "mean_absolute_difference_in_changes_between_members_as_percent_of_their_mean_size": 2.0}}}, {"quantity": "the threshold at 0 K of dissociative attachment, with the electron on what remains, in eV", "methods_and_checks": ["A threshold is the least energy that an electron has to bring for the parts at rest, with no barrier or resonance calculated, and a negative one means that the step gives out energy. Single points in PySCF, in a triple-zeta basis with diffuse functions (quadruple zeta for CCSD(T)), on ωB97X-D3(BJ) structures, with a shared spin–orbit shift and, unless the value is vertical, zero-point energy. A member may never have been made. Each ion has the lowest form that any start reached. Other isomers weren't searched for, and may lie lower. Thresholds of attachment aren't checked against measurements."], "members": [{"member": "e⁻ + SiF(NH2)3 → SiF(NH2)2⁻ + NH2", "ωB97M-V": 3.73, "PBE0-D3(BJ)": 3.7, "r²SCAN-D4": 3.68, "B2GP-PLYP-D3(BJ)": 3.8, "CCSD(T)": 3.77}, {"member": "e⁻ + GeF(NH2)3 → GeF(NH2)2⁻ + NH2", "ωB97M-V": 1.6, "PBE0-D3(BJ)": 1.64, "r²SCAN-D4": 1.5, "B2GP-PLYP-D3(BJ)": 1.68, "CCSD(T)": 1.71}, {"member": "e⁻ + SnF(NH2)3 → SnF(NH2)2⁻ + NH2", "ωB97M-V": 0.54, "PBE0-D3(BJ)": 0.52, "r²SCAN-D4": 0.39, "B2GP-PLYP-D3(BJ)": 0.48, "CCSD(T)": 0.56}], "agreement": {"margin": 0.05, "all methods": {"on_each_member's_sign": {"agree": 3, "disagree": 0}, "on_each_pair's_order": {"agree": 3, "disagree": 0}}, "PBE0-D3(BJ) against ωB97M-V": {"on_each_member's_sign": {"agree": 3, "disagree": 0}, "on_each_pair's_order": {"agree": 3, "disagree": 0}, "mean_difference": -0.00333, "mean_absolute_difference_as_percent_of_the_mean_size": 1.5, "mean_absolute_difference_in_changes_between_members_as_percent_of_their_mean_size": 2.2}, "r²SCAN-D4 against ωB97M-V": {"on_each_member's_sign": {"agree": 3, "disagree": 0}, "on_each_pair's_order": {"agree": 3, "disagree": 0}, "mean_difference": -0.1, "mean_absolute_difference_as_percent_of_the_mean_size": 5.1, "mean_absolute_difference_in_changes_between_members_as_percent_of_their_mean_size": 3.1}, "B2GP-PLYP-D3(BJ) against ωB97M-V": {"on_each_member's_sign": {"agree": 3, "disagree": 0}, "on_each_pair's_order": {"agree": 3, "disagree": 0}, "mean_difference": 0.03, "mean_absolute_difference_as_percent_of_the_mean_size": 3.6, "mean_absolute_difference_in_changes_between_members_as_percent_of_their_mean_size": 4.4}, "CCSD(T) against ωB97M-V": {"on_each_member's_sign": {"agree": 3, "disagree": 0}, "on_each_pair's_order": {"agree": 3, "disagree": 0}, "mean_difference": 0.0567, "mean_absolute_difference_as_percent_of_the_mean_size": 2.9, "mean_absolute_difference_in_changes_between_members_as_percent_of_their_mean_size": 2.8}}}]}